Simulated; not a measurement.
{"formula": "Zr3Ta3N", "space_group": "Fd-3m", "property": "orbital make-up of the electronic states", "method": {"name": "r²SCAN, with Löwdin's projections of the states", "program": "our DFT code", "known_error": "In our tests on 61 crystals, our DFT code and VASP agreed within 0.05 eV on a centre and 1 point on a share nine times in ten, but another choice of orbitals often changes a share by 10 to 60% of itself, and typically moves a centre by 0.1 eV, or by 0.3 for an early metal's d and 0.7 for a metal's p."}, "notes": ["Our DFT code projects the states on free atoms' orbitals, made orthogonal by Löwdin's method, and our own script averages over energy, so counts and shares are approximate.", "A shell's centre is the mean energy of the middle 80% of its filled states, over all its element's atoms, and its marks are the means around their 10% and 90% points. Its count includes its share of the bonds, so a formally empty shell has one too.", "What a shell has below the lowest energy that is counted, as in the 2s bands of N, O and F, is left out, so its count can be short.", "Energies are from the Fermi level, and states are counted down to −12 eV. A shell may have gaps between its marks, so its centre is a mean and needn't be a level. Weight in a distant band can pull a mark far out, and the centre too.", "Densities of states are of both spins, and are converged to about 5%, except beside narrow peaks and in dips. Those at the Fermi level are averaged over about 0.1 eV, so beside a steep edge they take in its tail.", "The rest of the states lies in shells that aren't named, such as most elements' outer s, or in no orbital, as between the atoms. Most metals' empty p shells aren't projected on, so their neighbours' counts and shares take in part of that weight.", "These states are calculated without spin–orbit coupling, which would split Ta 5d."], "structure": {"origin_choice": 2, "cell": {"a": 12.623}, "sites": [["Zr", "48f", 0.4407, 0.125, 0.125], ["Ta", "16c", 0, 0, 0], ["Ta", "32e", 0.2081, 0.2081, 0.2081], ["N", "16d", 0.5, 0.5, 0.5]], "relaxed_in": "r²SCAN", "starting_structure": "a calculated one from the Alexandria database"}, "values": {"filled_shells": {"Zr 4d": {"electrons_per_atom": 2.9, "centre_eV": -1.8, "lower_mark_eV": -4.4, "upper_mark_eV": -0.3}, "Ta 5d": {"electrons_per_atom": 4.1, "centre_eV": -1.63, "lower_mark_eV": -3.4, "upper_mark_eV": -0.3}, "N 2p": {"electrons_per_atom": 4.1, "centre_eV": -4.09, "lower_mark_eV": -5.1, "upper_mark_eV": -2.5}}, "states_at_the_fermi_level_per_eV_per_atom": 0.96, "mean_states_per_eV_per_atom_in_ranges_from_the_fermi_level": {"−1.5 to 0 eV": 1.25, "−0.3 to 0 eV": 1.13, "0 to 0.3 eV": 0.8, "0 to 1.5 eV": 0.49}, "shares_at_the_fermi_level_percent": {"Ta 5d": 46, "Zr 4d": 37, "N 2p": 1, "the rest": 16}, "states_at_the_fermi_level_per_eV_per_atom_of_its_element": {"Zr 4d": 0.83, "Ta 5d": 1.03, "N 2p": 0.095}}, "ground_state": {"method": "r²SCAN", "program": "our DFT code", "energy_above_hull_meV_per_atom": 85, "magnetic_order": "none"}, "notes_on_the_results": {"notes": ["Within 1.5 eV of the Fermi level the density of states, per eV and atom and averaged over about 0.1 eV, is highest (1.71) at −1.35 eV. It stays above half of that from −1.53 to −0.53 eV, which reaches beyond those 1.5 eV. Within 1.5 eV of the Fermi level it is lowest (0.022) at +1.25 eV."]}, "run_times": {"this_property": ["Our DFT code, r²SCAN single point with density of states (28 atoms, 5×5×5 k-mesh, 9×9×9 k-mesh for the density of states): 68 s on 16 vCPUs (Intel Xeon)."]}}